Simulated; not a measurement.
{"formula": "Mg3Rh4Sn", "space_group": "P4/mmm", "property": "plasma frequency and Fermi velocity", "method": {"name": "r²SCAN", "program": "The DFT code and BoltzTraP2 26.3.1", "known_error": "In our tests on 28 metals, its plasma frequencies missed the measured ones by 13% in the median and were mostly too high, most of all in the magnets Fe and FeSn, at 1.7 and 2.6 times the measured."}, "notes": ["BoltzTraP2 interpolated the bands from 168 irreducible k-points. The sums over the Fermi surface are at 300 K, without spin–orbit coupling. The plasma frequency is Drude's, unscreened. All electrons are taken to have one mean free path λ, which isn't calculated. Correlations that make electrons heavier are left out."], "values": {"plasma_frequency_eV": 5.55, "rms_fermi_velocity_1e5_m_per_s": 7.42, "resistivity_times_mean_free_path_1e-16_ohm_m2": 12.4, "lowest_plasma_frequency_eV": 5.29, "highest_plasma_frequency_eV": 5.67, "resistivity_times_mean_free_path_along_best_axis_1e-16_ohm_m2": 11.8, "resistivity_times_mean_free_path_along_worst_axis_1e-16_ohm_m2": 14.1}, "structure": {"cell": {"a": 4.405, "c": 6.226}, "sites": [["Mg", "1a", 0, 0, 0], ["Mg", "1b", 0, 0, 0.5], ["Mg", "1c", 0.5, 0.5, 0], ["Rh", "4i", 0, 0.5, 0.2503], ["Sn", "1d", 0.5, 0.5, 0.5]], "relaxed_in": "r²SCAN", "starting_structure": "a calculated one from the Open Quantum Materials Database"}, "ground_state": {"method": "r²SCAN", "program": "dft", "energy_above_hull_meV_per_atom": 0, "magnetic_order": "none"}, "notes_on_the_results": {"notes": ["The plasma frequency is 5.67 eV in the ab plane and 5.29 along c, with a root mean square of 5.55. On their own k-mesh, these sums have 0.32 states per eV and atom at the Fermi level.", "The resistivity times λ is 11.8 × 10⁻¹⁶ Ω m² in the ab plane and 14.1 along c, with a harmonic mean of 12.4."]}, "run_times": {"this_property": ["r²SCAN single point with band energies, 2 runs (8 atoms, 392 k-points): 13 s (bands at 75 k-points) and 15 s (bands at 168 k-points) on 4 vCPUs (AMD EPYC).", "r²SCAN single point with band energies (8 atoms, 392 k-points, bands at 320 k-points): 8 s on 16 vCPUs (AMD EPYC).", "BoltzTraP2, band interpolation and Boltzmann transport, 2 runs (8 atoms, 7 bands): 9 s (75 irreducible k-points) and 10 s (168 irreducible k-points) on 4 vCPUs (AMD EPYC).", "Together these used 5.3 vCPU-minutes."]}}